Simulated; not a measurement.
{"formula": "K6O(SO4)2", "space_group": "Fm-3m", "property": "electric field gradients and quadrupole couplings", "method": {"name": "r²SCAN", "program": "dft", "known_error": "In our tests on 74 crystals, 83 quadrupole couplings of various elements lay typically 10% from the measured ones, and within 25% four times in five, though small ones can be far off."}, "notes": ["The gradients are for atoms at rest. Vzz is the tensor's principal value of largest size. A coupling is the size of eQVzz/h, for the isotope's tabulated quadrupole moment Q (Stone, IAEA, INDC(NDS)-0833, 2021). A site's number counts its element's sites in the structure's order.", "The remaining notes are on the crystal's structure and ground state.", "The gap in r²SCAN is typically 20 to 30% too narrow, by our tests."], "values": {"sites": {"K": {"Vzz_1e21_V_per_m2": -0.92, "asymmetry": 0.0, "Vzz_axis": "along ⟨100⟩ (towards a neighbouring O)", "isotope": "39K", "quadrupole_coupling_size_MHz": 1.34, "highest_NQR_line_MHz": 0.668}, "S": {"Vzz_1e21_V_per_m2": 0.0}, "O1": {"Vzz_1e21_V_per_m2": 0.0}, "O2": {"Vzz_1e21_V_per_m2": 13.7, "asymmetry": 0.0, "isotope": "17O", "quadrupole_coupling_size_MHz": 8.48, "highest_NQR_line_MHz": 2.54}}}, "structure": {"cell": {"a": 10.749}, "sites": [["K", "24e", 0.2386, 0, 0], ["S", "8c", 0.25, 0.25, 0.25], ["O", "4a", 0, 0, 0], ["O", "32f", 0.3298, 0.3298, 0.3298]], "relaxed_in": "r²SCAN", "starting_structure": "a guess, made by putting other elements into another crystal's structure, and relaxing or resizing it with learned potentials"}, "ground_state": {"method": "r²SCAN", "program": "dft", "energy_above_hull_meV_per_atom": 22, "magnetic_order": "none"}, "notes_on_the_results": {"notes": ["Among the atoms of K, Vzz lies along 3 different directions."]}, "run_times": {"this_property": ["r²SCAN single point with electric field gradients (17 atoms, 5×5×5 k-mesh): 11 s on 4 vCPUs (Intel Xeon)."]}}